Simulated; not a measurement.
{"formula": "La3YIn", "space_group": "Cmcm", "property": "Bader charges", "method": {"name": "r²SCAN, with Bader's analysis of the density", "program": "our DFT code", "known_error": "In our tests on over 100 crystals, our DFT code's and VASP's mean charges of an element differed by 0.01 e in the median, and by about 0.3 e at most, in perchlorates, where our DFT code's match a calculation with all the electrons."}, "notes": ["Sites are numbered by element in the order of the structure's list, and are given only where an element's atoms differ by 0.05 e or more.", "A Bader charge is not an oxidation state: in a salt it's usually smaller, and in an alloy it also counts how the atoms share the space.", "Our own script averages the atoms' charges, and gives any maximum of the density on a bond between two like atoms of a non-metal or metalloid to those atoms.", "Electrons between the atoms, as in an electride, count as an atom's unless the density has a maximum there."], "structure": {"cell": {"a": 4.891, "b": 27.085, "c": 4.905}, "sites": [["La", "4c", 0, 0.0515, 0.25], ["La", "4c", 0, 0.2522, 0.25], ["La", "4c", 0, 0.4398, 0.25], ["Y", "4c", 0, 0.6523, 0.25], ["In", "4c", 0, 0.8467, 0.25]], "relaxed_in": "r²SCAN", "starting_structure": "a calculated one from the Alexandria database"}, "values": {"mean_charges_e": {"La": 0.35, "Y": 0.75, "In": -1.8}, "charges_of_unlike_sites_e": {"La1": 0.18, "La2": 0.56, "La3": 0.31}, "mean_basin_volumes_Å3": {"La": 32.0, "Y": 25.1, "In": 41.3}}, "ground_state": {"method": "r²SCAN", "program": "our DFT code", "energy_above_hull_meV_per_atom": 60, "magnetic_order": "none"}, "run_times": {"this_property": ["Our DFT code, r²SCAN single point with Bader charges (10 atoms, 280 k-points): 56 s on 4 vCPUs (AMD EPYC)."]}}